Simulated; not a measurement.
{"formula": "Sc3IrIn2Al3", "space_group": "P-62m", "property": "Mössbauer parameters", "of": {"nucleus": "193Ir"}, "method": {"name": "r²SCAN", "program": "dft", "known_error": "These runs use's own PAW data, which differ from the ground state's."}, "notes": ["Spin–orbit coupling is left out, which can move the gradients at and beside Ir and In. In our tests it moved some heavy elements' by next to nothing, and Bi's in Bi₂Se₃ by over half."], "values": {"sites": {"Ir": {"isomer_shift_mm_per_s": 1.07, "quadrupole_splitting_mm_per_s": -1.8, "Vzz_1e21_V_per_m2": -11.7, "asymmetry": 0, "Vzz_axis": "along c"}}}, "structure": {"cell": {"a": 6.939, "c": 4.206}, "sites": [["Sc", "3f", 0.3971, 0, 0], ["Ir", "1a", 0, 0, 0], ["In", "2d", "1/3", "2/3", 0.5], ["Al", "3g", 0.7741, 0, 0.5]], "relaxed_in": "r²SCAN", "starting_structure": "a calculated one from the Alexandria database"}, "ground_state": {"method": "r²SCAN", "program": "dft", "energy_above_hull_meV_per_atom": 31, "magnetic_order": "none"}, "notes_on_the_results": {"notes": ["The parameters are for atoms at rest. Velocities are for the γ ray of 73 keV. The splitting has the sign of eQVzz, for the ground level's tabulated quadrupole moment Q of +751 mb (Stone, IAEA, INDC(NDS)-0833, 2021).", "By Löwdin's projections in the DFT code, Ir's d orbitals hold 8.15 electrons, and dxy + dx²−y² − (dxz + dyz)/2 − dz² is +0.08, with z along the axis of Vzz. These counts move charge from anions to cations, so they compare only between sites with like neighbours, and to about 0.03 electron. A positive imbalance makes Vzz more positive, but uneven p orbitals, which aren't counted, often outweigh it.", "The isomer shift is against Ir metal, from the density at the nucleus by a straight line that is fitted to the measured shifts of 7 sites. So few sites make the known error itself unsure, and five of them are complex ions, which we calculated in salts of our own choice."]}, "run_times": {"this_property": ["r²SCAN single point with electric field gradients (9 atoms, 2,880 k-points): 39 s on 4 vCPUs (Intel Xeon).", "r²SCAN single point with electric field gradients on a coarser k-mesh as a check (9 atoms, 1,215 k-points): 43 s on 4 vCPUs (Intel Xeon).", "r²SCAN single point (9 atoms, 588 k-points): 23 s on 4 vCPUs (AMD EPYC).", "Together these used 7.0 vCPU-minutes."]}}